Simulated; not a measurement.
{"formula": "K2CuVSe4", "space_group": "Fddd", "property": "effective masses", "method": {"name": "r²SCAN+rVV10 without spin–orbit coupling or phonons, as the bare bands' conductivity masses, averaged over each edge's carriers at 300 K", "program": "The DFT code and BoltzTraP2 26.3.1", "known_error": "In our tests against HSE06 with spin–orbit coupling, r²SCAN's mean masses were 8% off for the electrons of 12 semiconductors and 13% off for the holes of nine, which were mostly too light."}, "notes": ["A carrier's mass is the harmonic mean over directions.", "The distance to the next band is the least at one k-point, among the states within 0.1 eV of the edge.", "Coordinates of k are in the reciprocal axes of the conventional cell.", "The remaining notes are on the crystal's structure and ground state.", "r²SCAN+rVV10 puts Cu's and Ag's filled d levels too high, so such a compound's gap is typically 0.6 to 1.1 eV too narrow, and can close."], "values": {"electron_mass_mₑ": 2.5, "electron_masses_by_direction_mₑ": {"along a": 1.5, "along b": 2.2, "along c": 13}, "electron_density_of_states_mass_mₑ": 4.0, "effective_density_of_conduction_states_at_300_K_per_cm3": 2e+20, "conduction_bottom_at": "zone-boundary point k = (0, 0, 1)", "distance_to_the_next_conduction_band_eV": 0.0, "hole_mass_mₑ": 1.5, "hole_masses_by_direction_mₑ": {"along a": 0.76, "along b": 2.0, "along c": 6.5}, "hole_density_of_states_mass_mₑ": 3.4, "effective_density_of_valence_states_at_300_K_per_cm3": 1.6e+20, "valence_top_at": "near k = (0.48, 0, 0.16)", "distance_to_the_next_valence_band_eV": 0.0}, "structure": {"origin_choice": 2, "cell": {"a": 5.588, "b": 13.163, "c": 23.234}, "sites": [["K", "16g", 0.125, 0.125, 0.4444], ["Cu", "8a", 0.125, 0.125, 0.125], ["V", "8b", 0.125, 0.125, 0.625], ["Se", "32h", 0.109, 0.2736, 0.9322]], "relaxed_in": "r²SCAN+rVV10", "starting_structure": "a measured one from the Crystallography Open Database"}, "ground_state": {"method": "r²SCAN+rVV10", "program": "dft", "energy_above_hull_meV_per_atom": 0, "magnetic_order": "none"}, "notes_on_the_results": {"notes": ["Two bands meet at the conduction bottom."]}, "run_times": {"this_property": ["r²SCAN+rVV10 single point with band energies, 5 runs (16 atoms, 20 k-points): from 12 s (bands at 42 k-points) to 38 s (bands at 320 k-points) on 16 vCPUs (AMD EPYC), summing to 2.6 min.", "r²SCAN+rVV10 single point with band energies, 2 runs (16 atoms, 20 k-points): 15 s (bands at 1 k-point) and 19 s (bands at 7 k-points) on 4 vCPUs (AMD EPYC).", "BoltzTraP2, band interpolation and Boltzmann transport (16 atoms, 11 bands, 494 irreducible k-points): 14 s on 4 vCPUs (Intel Xeon).", "Together these used 45 vCPU-minutes."]}}